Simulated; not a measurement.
{"formula": "CaAg2Zn", "space_group": "Pnma", "property": "relaxed structure and formation energy", "method": {"name": "r²SCAN", "program": "dft", "known_error": "On alloys and other crystals with few anions or none in our tests, it missed measured formation enthalpies by 0.05 eV per atom and volumes by 1.5% on average. Its competing phases and elements may have used any of our builds. Put on one zero, their energies agreed within 0.13 meV per atom in nine of ten, but about one magnetic run in fifty ended in another state."}, "notes": ["A learned potential took the relaxation's first steps, and DFT finished it. No distortion of lower symmetry was looked for, except any that an order of spins or orbitals brings, so the crystal may be unstable against one.", "The hull is built from a list of measured and predicted phases of these elements, in the same method. Most of those were relaxed by a learned potential and then loosely by DFT, which in a few left the potential's cell as it was.", "In our tests the cohesive energies of 22 transition metals missed by 0.4 eV per atom on average, and a compound carries its elements' errors in proportion.", "The states at the Fermi level are averaged over about 0.1 eV.", "The formation energy is relative to fcc Ca, fcc Ag and hcp Zn."], "values": {"formation_energy_eV_per_atom": -0.258, "energy_above_hull_meV_per_atom": 1, "cohesive_energy_eV_per_atom": 2.58, "band_gap_eV": 0.0, "states_at_fermi_level_per_eV_per_atom": 0.43, "unenhanced_sommerfeld_coefficient_mJ_per_K2_per_mol_of_atoms": 1.02, "density_g_per_cm3": 6.52, "volume_Å3_per_atom": 20.44, "magnetic_order": "none", "dimensions_of_bonding": 3, "is_polar": false, "nearest_neighbours_Å": {"Ag–Zn": 2.63, "Ca–Zn": 3.04}, "neighbours": {"Ca": "3 Zn (1 at 3.04 and 2 at 3.08 Å) and 10 Ag at 3.19 to 3.46 Å", "Ag": "3 Zn (1 at 2.63, 1 at 2.65 and 1 at 2.73 Å), 4 Ag (1 at 2.84, 1 at 3.10 and 2 at 3.16 Å) and 5 Ca at 3.19 to 3.46 Å [distorted anticuboctahedron]", "Zn": "6 Ag (2 at 2.63, 2 at 2.65 and 2 at 2.73 Å) and 3 Ca (1 at 3.04 and 2 at 3.08 Å)"}, "shortest_distances_of_other_pairs_Å": {"Ca–Ca": 3.99}, "lowest_mixture_of_other_formulas": [{"formula": "CaAg2", "space_group": "Imma", "share_of_atoms": 0.5, "formation_energy_eV_per_atom": -0.28, "structure_is_from": "the Materials Project"}, {"formula": "CaAg2Zn3", "space_group": "P6/mmm", "share_of_atoms": 0.5, "formation_energy_eV_per_atom": -0.238, "structure_is_from": "Alexandria"}], "energy_above_that_mixture_meV_per_atom": 1}, "structure": {"cell": {"a": 7.927, "b": 7.368, "c": 5.599}, "sites": [["Ca", "4c", 0.0365, 0.25, 0.1259], ["Ag", "8d", 0.1749, 0.057, 0.5976], ["Zn", "4c", 0.3811, 0.25, 0.8702]], "relaxed_in": "r²SCAN", "before_relaxation": {"source": "a guess, made by putting other elements into another crystal's structure, and relaxing or resizing it with learned potentials", "space_group": "Pnma", "cell": {"a": 7.809, "b": 7.458, "c": 5.61}, "sites": [["Ca", "4c", 0.0345, 0.25, 0.1263], ["Ag", "8d", 0.1755, 0.0562, 0.5976], ["Zn", "4c", 0.3813, 0.25, 0.8708]]}}, "notes_on_the_results": {"notes": ["Learned potentials relaxed some other structures of this formula and put them higher, and DFT didn't calculate them. The nearest is in space group Fm-3m, and is estimated to lie about 115 meV per atom higher.", "The relaxed crystal is itself among the listed phases, one built by analogy with a form of CaAg₂Al.", "No lower state came from starting with parallel spins."]}, "run_times": {"relaxation_and_ground_state": ["The learned potential PET-MAD, first guess at the structure, which DFT may not use (16 atoms): 10 s on 4 vCPUs (Intel Xeon).", "r²SCAN single point, 2 runs (16 atoms): 19 s (120 k-points, light settings) and 24 s (36 k-points, spin-polarised) on 4 vCPUs (AMD EPYC).", "r²SCAN single point, 3 runs (16 atoms): from 13 s (120 k-points, spin-polarised, light settings) to 19 s (280 k-points) on 16 vCPUs, summing to 47 s.", "r²SCAN relaxation (16 atoms, 120 k-points, 4 steps): 16 s on 16 vCPUs (AMD EPYC).", "r²SCAN single point with band energies (16 atoms, 144 k-points, bands at 150 k-points): 31 s on 16 vCPUs (AMD EPYC).", "Together these used 29 vCPU-minutes."]}}